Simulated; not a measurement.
{"formula": "Zr2MoO6", "space_group": "P-1", "property": "effective masses", "method": {"name": "r²SCAN+U without spin–orbit coupling or phonons, as the bare bands' conductivity masses, averaged over each edge's carriers at 300 K", "program": "The DFT code and BoltzTraP2 26.3.1", "known_error": "We have no test on magnets, whose masses depend strongly on the functional and the U."}, "notes": ["A carrier's mass is the harmonic mean over directions.", "The distance to the next band is the least at one k-point, among the states within 0.1 eV of the edge.", "A density-of-states mass is that of one band with both spins which would hold as many carriers.", "The moments are held in their order, which a real crystal may have lost at 300 K. Another order, even of nearly the same energy, can halve or double a heavy mass.", "These masses can depend strongly on the U, and with the same U two codes differed by a quarter in one of our tests. Real carriers in such a crystal may hop as small polarons, which are left out.", "Coordinates of k are in the reciprocal axes of the conventional cell.", "The remaining notes are on the crystal's structure and ground state.", "The gap in r²SCAN+U may be too narrow, but a U on Mo or W can also open a gap in a crystal that is really a metal.", "r²SCAN+U can choose the wrong magnetic order, or give one to a crystal that really has none."], "caution": "The crystal's structure or ground state is in some doubt; see the notes after the results.", "values": {"electron_mass_mₑ": 2.5, "electron_masses_by_direction_mₑ": {"at 37° from c": 1.5, "at 42° from the normal to the bc plane": 2.4, "at 19° from the normal to the ac plane": 7.5}, "electron_density_of_states_mass_mₑ": 2.8, "effective_density_of_conduction_states_at_300_K_per_cm3": 1.2e+20, "conduction_bottom_at": "near k = (0.21, 0.15, −0.18)", "distance_to_the_next_conduction_band_of_its_spin_eV": 1.23, "distance_to_the_conduction_bottom_of_the_other_spin_eV": 0.66, "hole_mass_mₑ": 2.2, "hole_masses_by_direction_mₑ": {"at 25° from a": 1.3, "at 23° from the normal to the ab plane": 2.2, "at 11° from the normal to the ac plane": 7.0}, "hole_density_of_states_mass_mₑ": 2.6, "effective_density_of_valence_states_at_300_K_per_cm3": 1.1e+20, "valence_top_at": "near k = (0.25, 0.06, −0.06)", "distance_to_the_next_valence_band_of_its_spin_eV": 0.39, "distance_to_the_valence_top_of_the_other_spin_eV": 1.45}, "structure": {"cell": {"a": 3.333, "b": 4.072, "c": 7.944, "alpha": 75.59, "beta": 78.69, "gamma": 89.79}, "sites": [["Zr", "2i", 0.3229, 0.3294, 0.3435], ["Mo", "1a", 0, 0, 0], ["O", "2i", 0.1163, 0.7931, 0.791], ["O", "2i", 0.2657, 0.7552, 0.4648], ["O", "2i", 0.4239, 0.7324, 0.1171]], "relaxed_in": "r²SCAN+U (U = 2.7 eV on Mo)", "starting_structure": "a calculated one from the Alexandria database"}, "ground_state": {"method": "r²SCAN+U", "program": "dft", "energy_above_hull_meV_per_atom": 74, "magnetic_order": "ferromagnetic", "kind_of_order_is_decided_in_this_method": false}, "notes_on_the_results": {"notes": ["The remaining notes are on the crystal's structure and ground state.", "The magnetic order is undecided, since the lowest states are too close to rank with confidence.", "The gap depends on the order: in r²SCAN+U and on the same k-points, another state, with opposed spins and no net moment, has a gap that is 0.15 eV wider.", "A U works against bonds between atoms of Mo or W, and favours moments in their place: in our tests with r²SCAN, it removed the pairs of MoO₂'s measured structure, and took the real La₂Mo₂O₇ from 9 to 67 meV per atom above the hull. Here such atoms have moments and lie near enough to bond, so those moments, the structure and any gap may be false, and the crystal may seem more stable than it is."]}, "run_times": {"this_property": ["r²SCAN+U single point with band energies, 6 runs (9 atoms, 384 k-points, spin-polarised): from 11 s (bands at 2 k-points) to 25 s (bands at 276 k-points) on 16 vCPUs (AMD EPYC), summing to 91 s.", "BoltzTraP2, band interpolation and Boltzmann transport (9 atoms, 3 bands, 786 irreducible k-points): 30 s on 4 vCPUs (AMD EPYC).", "Together these used 26 vCPU-minutes."]}}